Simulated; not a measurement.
{"series": "the step Si–Si + H₂O → Si–OH + H–Si, at the O vacancy of amorphous SiO₂ in a stack of amorphous HfO₂ on amorphous SiO₂ (model 2), by its depth at interface 1, amorphous HfO₂ under amorphous SiO₂", "what_changes": "its depth, and with it the local bonds and strain, which differ from site to site", "about": "These values are gathered from the members' own records, and the series may have further members that aren't given here. A pair of members is compared in the methods that have both. The methods disagree on it if two put it in opposite orders, each by more than any stated margin, and it's otherwise too close to tell if one is within that margin. Signs are counted likewise. A percentage is null where the mean size is within the margin. Agreement between methods doesn't show that they're right.", "quantities": [{"quantity": "the barrier from the start, in eV", "methods_and_checks": ["Plane-wave PAW DFT, with waves that fade out about a cutoff of 510 eV and end at 561, the one k-point (¼, ¼, ¼) and 0.01 eV of Gaussian smearing. A learned potential proposed each route, and r²SCAN and HSE06 each relaxed its ends and its elastic band, unless a member's note says otherwise. The other hybrids are single points on HSE06's path, and the other functionals on r²SCAN's. Each member has its own lowest route, so the partner atoms can differ, as well as what the series changes. A route has a start and an end. Each is this route's own local minimum, with the reactants or the products side by side, and their lowest form can lie well under it. A site alone was relaxed once from the clean stack's structure, with no search for lower forms. Against 10 measured activation energies of H₂'s reaction with dangling bonds and of the H's loss, with zero-point terms, HSE06 was 0.35 eV off on average (16% of their size). That missed our marks, but beat predicting no change between like cases. The others' mean misses were: HISS 0.36 eV (17%), r²SCAN 0.39 eV (18%). At the Si and Ge of a channel, its barriers counted from H₂ in the gas were on average 0.33 eV too low (21%), and its energies to free an H atom 0.48 eV too high (18%). Some of the measured barriers count from H₂ dissolved in the oxide, which could move that first error by 0.1 eV (6%) either way. Those are all in Si, SiGe, SiC or SiO₂, and no other material's, passivant's or step's energy was checked."], "members": [{"member": "at a depth of 1.2 Å (O76, which was bonded to four O)", "HSE06": 2.15, "HISS": 2.24, "r²SCAN": 2.01, "r²SCAN+rVV10": 1.99, "RPBE": 2.33}, {"member": "at a depth of 5.3 Å (O97, which was bonded to four O)", "HSE06": 1.0, "HISS": 1.14, "r²SCAN": 0.98, "r²SCAN+rVV10": 0.98, "RPBE": 0.92}], "agreement": {"margin": 0.05, "all methods": {"on_each_member's_sign": {"agree": 2, "disagree": 0}, "on_each_pair's_order": {"agree": 1, "disagree": 0}}, "HISS against HSE06": {"on_each_member's_sign": {"agree": 2, "disagree": 0}, "on_each_pair's_order": {"agree": 1, "disagree": 0}, "mean_difference": 0.115, "mean_absolute_difference_as_percent_of_the_mean_size": 7.3, "mean_absolute_difference_in_changes_between_members_as_percent_of_their_mean_size": 4.3}, "r²SCAN against HSE06": {"on_each_member's_sign": {"agree": 2, "disagree": 0}, "on_each_pair's_order": {"agree": 1, "disagree": 0}, "mean_difference": -0.08, "mean_absolute_difference_as_percent_of_the_mean_size": 5.1, "mean_absolute_difference_in_changes_between_members_as_percent_of_their_mean_size": 10.4}, "r²SCAN+rVV10 against HSE06": {"on_each_member's_sign": {"agree": 2, "disagree": 0}, "on_each_pair's_order": {"agree": 1, "disagree": 0}, "mean_difference": -0.09, "mean_absolute_difference_as_percent_of_the_mean_size": 5.7, "mean_absolute_difference_in_changes_between_members_as_percent_of_their_mean_size": 12.2}, "RPBE against HSE06": {"on_each_member's_sign": {"agree": 2, "disagree": 0}, "on_each_pair's_order": {"agree": 1, "disagree": 0}, "mean_difference": 0.05, "mean_absolute_difference_as_percent_of_the_mean_size": 8.3, "mean_absolute_difference_in_changes_between_members_as_percent_of_their_mean_size": 22.6}}}, {"quantity": "the reverse barrier, in eV", "methods_and_checks": ["Plane-wave PAW DFT, with waves that fade out about a cutoff of 510 eV and end at 561, the one k-point (¼, ¼, ¼) and 0.01 eV of Gaussian smearing. A learned potential proposed each route, and r²SCAN and HSE06 each relaxed its ends and its elastic band, unless a member's note says otherwise. The other hybrids are single points on HSE06's path, and the other functionals on r²SCAN's. Each member has its own lowest route, so the partner atoms can differ, as well as what the series changes. A route has a start and an end. Each is this route's own local minimum, with the reactants or the products side by side, and their lowest form can lie well under it. A site alone was relaxed once from the clean stack's structure, with no search for lower forms. Against 10 measured activation energies of H₂'s reaction with dangling bonds and of the H's loss, with zero-point terms, HSE06 was 0.35 eV off on average (16% of their size). That missed our marks, but beat predicting no change between like cases. The others' mean misses were: HISS 0.36 eV (17%), r²SCAN 0.39 eV (18%). At the Si and Ge of a channel, its barriers counted from H₂ in the gas were on average 0.33 eV too low (21%), and its energies to free an H atom 0.48 eV too high (18%). Some of the measured barriers count from H₂ dissolved in the oxide, which could move that first error by 0.1 eV (6%) either way. Those are all in Si, SiGe, SiC or SiO₂, and no other material's, passivant's or step's energy was checked."], "members": [{"member": "at a depth of 1.2 Å (O76, which was bonded to four O)", "HSE06": 2.23, "HISS": 2.53, "r²SCAN": 2.28, "r²SCAN+rVV10": 2.31, "RPBE": 1.84}, {"member": "at a depth of 5.3 Å (O97, which was bonded to four O)", "HSE06": 2.7, "HISS": 3.01, "r²SCAN": 2.81, "r²SCAN+rVV10": 2.79, "RPBE": 2.34}], "agreement": {"margin": 0.05, "all methods": {"on_each_member's_sign": {"agree": 2, "disagree": 0}, "on_each_pair's_order": {"agree": 1, "disagree": 0}}, "HISS against HSE06": {"on_each_member's_sign": {"agree": 2, "disagree": 0}, "on_each_pair's_order": {"agree": 1, "disagree": 0}, "mean_difference": 0.305, "mean_absolute_difference_as_percent_of_the_mean_size": 12.4, "mean_absolute_difference_in_changes_between_members_as_percent_of_their_mean_size": 2.1}, "r²SCAN against HSE06": {"on_each_member's_sign": {"agree": 2, "disagree": 0}, "on_each_pair's_order": {"agree": 1, "disagree": 0}, "mean_difference": 0.08, "mean_absolute_difference_as_percent_of_the_mean_size": 3.2, "mean_absolute_difference_in_changes_between_members_as_percent_of_their_mean_size": 12.8}, "r²SCAN+rVV10 against HSE06": {"on_each_member's_sign": {"agree": 2, "disagree": 0}, "on_each_pair's_order": {"agree": 1, "disagree": 0}, "mean_difference": 0.085, "mean_absolute_difference_as_percent_of_the_mean_size": 3.4, "mean_absolute_difference_in_changes_between_members_as_percent_of_their_mean_size": 2.1}, "RPBE against HSE06": {"on_each_member's_sign": {"agree": 2, "disagree": 0}, "on_each_pair's_order": {"agree": 1, "disagree": 0}, "mean_difference": -0.375, "mean_absolute_difference_as_percent_of_the_mean_size": 15.2, "mean_absolute_difference_in_changes_between_members_as_percent_of_their_mean_size": 6.4}}}, {"quantity": "the reaction energy, in eV", "methods_and_checks": ["Plane-wave PAW DFT, with waves that fade out about a cutoff of 510 eV and end at 561, the one k-point (¼, ¼, ¼) and 0.01 eV of Gaussian smearing. A learned potential proposed each route, and r²SCAN and HSE06 each relaxed its ends and its elastic band, unless a member's note says otherwise. The other hybrids are single points on HSE06's path, and the other functionals on r²SCAN's. Each member has its own lowest route, so the partner atoms can differ, as well as what the series changes. A route has a start and an end. Each is this route's own local minimum, with the reactants or the products side by side, and their lowest form can lie well under it. A site alone was relaxed once from the clean stack's structure, with no search for lower forms. Against 10 measured activation energies of H₂'s reaction with dangling bonds and of the H's loss, with zero-point terms, HSE06 was 0.35 eV off on average (16% of their size). That missed our marks, but beat predicting no change between like cases. The others' mean misses were: HISS 0.36 eV (17%), r²SCAN 0.39 eV (18%). At the Si and Ge of a channel, its barriers counted from H₂ in the gas were on average 0.33 eV too low (21%), and its energies to free an H atom 0.48 eV too high (18%). Some of the measured barriers count from H₂ dissolved in the oxide, which could move that first error by 0.1 eV (6%) either way. Those are all in Si, SiGe, SiC or SiO₂, and no other material's, passivant's or step's energy was checked."], "members": [{"member": "at a depth of 1.2 Å (O76, which was bonded to four O)", "HSE06": -0.09, "HISS": -0.3, "r²SCAN": -0.27, "r²SCAN+rVV10": -0.32, "RPBE": 0.49}, {"member": "at a depth of 5.3 Å (O97, which was bonded to four O)", "HSE06": -1.7, "HISS": -1.87, "r²SCAN": -1.83, "r²SCAN+rVV10": -1.81, "RPBE": -1.43}], "agreement": {"margin": 0.05, "all methods": {"on_each_member's_sign": {"agree": 1, "disagree": 1}, "on_each_pair's_order": {"agree": 1, "disagree": 0}}, "HISS against HSE06": {"on_each_member's_sign": {"agree": 2, "disagree": 0}, "on_each_pair's_order": {"agree": 1, "disagree": 0}, "mean_difference": -0.19, "mean_absolute_difference_as_percent_of_the_mean_size": 21.2, "mean_absolute_difference_in_changes_between_members_as_percent_of_their_mean_size": 2.5}, "r²SCAN against HSE06": {"on_each_member's_sign": {"agree": 2, "disagree": 0}, "on_each_pair's_order": {"agree": 1, "disagree": 0}, "mean_difference": -0.155, "mean_absolute_difference_as_percent_of_the_mean_size": 17.3, "mean_absolute_difference_in_changes_between_members_as_percent_of_their_mean_size": 3.1}, "r²SCAN+rVV10 against HSE06": {"on_each_member's_sign": {"agree": 2, "disagree": 0}, "on_each_pair's_order": {"agree": 1, "disagree": 0}, "mean_difference": -0.17, "mean_absolute_difference_as_percent_of_the_mean_size": 19.0, "mean_absolute_difference_in_changes_between_members_as_percent_of_their_mean_size": 7.5}, "RPBE against HSE06": {"on_each_member's_sign": {"agree": 1, "disagree": 1}, "on_each_pair's_order": {"agree": 1, "disagree": 0}, "mean_difference": 0.425, "mean_absolute_difference_as_percent_of_the_mean_size": 47.5, "mean_absolute_difference_in_changes_between_members_as_percent_of_their_mean_size": 19.3}}}, {"quantity": "the top's height over the separated reactants, with the site neutral, any molecule in the gas and any carrier at the band edge of amorphous HfO₂, in eV", "methods_and_checks": ["Plane-wave PAW DFT, with waves that fade out about a cutoff of 510 eV and end at 561, the one k-point (¼, ¼, ¼) and 0.01 eV of Gaussian smearing. A learned potential proposed each route, and r²SCAN and HSE06 each relaxed its ends and its elastic band, unless a member's note says otherwise. The other hybrids are single points on HSE06's path, and the other functionals on r²SCAN's. Each member has its own lowest route, so the partner atoms can differ, as well as what the series changes. A route has a start and an end. Each is this route's own local minimum, with the reactants or the products side by side, and their lowest form can lie well under it. A site alone was relaxed once from the clean stack's structure, with no search for lower forms. Against 10 measured activation energies of H₂'s reaction with dangling bonds and of the H's loss, with zero-point terms, HSE06 was 0.35 eV off on average (16% of their size). That missed our marks, but beat predicting no change between like cases. The others' mean misses were: HISS 0.36 eV (17%), r²SCAN 0.39 eV (18%). At the Si and Ge of a channel, its barriers counted from H₂ in the gas were on average 0.33 eV too low (21%), and its energies to free an H atom 0.48 eV too high (18%). Some of the measured barriers count from H₂ dissolved in the oxide, which could move that first error by 0.1 eV (6%) either way. Those are all in Si, SiGe, SiC or SiO₂, and no other material's, passivant's or step's energy was checked."], "members": [{"member": "at a depth of 1.2 Å (O76, which was bonded to four O)", "HSE06": 1.99, "HISS": 2.04, "r²SCAN": 1.67, "r²SCAN+rVV10": 1.45, "RPBE": 2.43}, {"member": "at a depth of 5.3 Å (O97, which was bonded to four O)", "HSE06": 0.93, "HISS": 1.01, "r²SCAN": 0.69, "r²SCAN+rVV10": 0.48, "RPBE": 1.26}], "agreement": {"margin": 0.05, "all methods": {"on_each_member's_sign": {"agree": 2, "disagree": 0}, "on_each_pair's_order": {"agree": 1, "disagree": 0}}, "HISS against HSE06": {"on_each_member's_sign": {"agree": 2, "disagree": 0}, "on_each_pair's_order": {"agree": 1, "disagree": 0}, "mean_difference": 0.065, "mean_absolute_difference_as_percent_of_the_mean_size": 4.5, "mean_absolute_difference_in_changes_between_members_as_percent_of_their_mean_size": 2.8}, "r²SCAN against HSE06": {"on_each_member's_sign": {"agree": 2, "disagree": 0}, "on_each_pair's_order": {"agree": 1, "disagree": 0}, "mean_difference": -0.28, "mean_absolute_difference_as_percent_of_the_mean_size": 19.2, "mean_absolute_difference_in_changes_between_members_as_percent_of_their_mean_size": 7.5}, "r²SCAN+rVV10 against HSE06": {"on_each_member's_sign": {"agree": 2, "disagree": 0}, "on_each_pair's_order": {"agree": 1, "disagree": 0}, "mean_difference": -0.495, "mean_absolute_difference_as_percent_of_the_mean_size": 33.9, "mean_absolute_difference_in_changes_between_members_as_percent_of_their_mean_size": 8.5}, "RPBE against HSE06": {"on_each_member's_sign": {"agree": 2, "disagree": 0}, "on_each_pair's_order": {"agree": 1, "disagree": 0}, "mean_difference": 0.385, "mean_absolute_difference_as_percent_of_the_mean_size": 26.4, "mean_absolute_difference_in_changes_between_members_as_percent_of_their_mean_size": 10.4}}}]}